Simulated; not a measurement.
{"formula": "Ti2O3", "space_group": "R-3c", "property": "relaxed structure and ground state", "method": {"name": "rev-vdW-DF2", "program": "VASP 6.6.1", "in_general": "The crystal is relaxed with density functional theory in VASP, a plane-wave PAW code, using rev-vdW-DF2, a nonlocal van der Waals functional, with spin. DFT starts from a learned potential's guess (PET-MAD or PET-OMat) where that lies near the starting structure, and from the starting structure too where the guess goes far. A few collinear magnetic orders are tried wherever a moment survives, and the relaxation keeps the starting symmetry unless such an order lowers it. All this is at 0 K, for perfectly ordered crystals, without zero-point energy, spin–orbit coupling or a Hubbard U. VASP gives the energies, forces and stresses, and our own optimiser moves the atoms and the cell, with the stress corrected for the finite cutoff."}, "structure": {"cell": {"a": 5.08, "c": 13.894}, "sites": [["Ti", "12c", 0, 0, 0.1545], ["O", "18e", 0.3126, 0, 0.25]], "relaxed_in": "rev-vdW-DF2", "starting_structure": "a measured one from the Crystallography Open Database", "before_relaxation": {"space_group": "R-3c", "cell": {"a": 5.149, "c": 13.642}, "sites": [["Ti", "12c", 0, 0, 0.155], ["O", "18e", 0.317, 0, 0.25]]}}, "values": {"volume_Å3_per_atom": 10.35, "density_g_per_cm3": 4.61, "formation_energy_eV_per_atom": -3.094, "band_gap_eV": 0.0, "magnetic_order": "none"}, "measured": ["Measured at an unlisted temperature: a = 5.149 Å and c = 13.642 Å (Zeitschrift für Kristallographie 117, 235, 1962; COD 9008082). The relaxed volume is 0.9% smaller. In the measured cell, the relaxed fractional coordinates put every atom within 0.03 Å of its measured place."], "notes_on_the_results": {"notes": ["Relaxed Ti₂O₃: space group R-3c, 10 atoms in the primitive cell, 10.35 Å³ per atom, 4.61 g/cm³", "Neighbours: Ti has 6 O (3 at 2.01 and 3 at 2.07 Å) [TiO₆ octahedron, angles 83 to 98°]. O has 4 Ti (2 at 2.01 and 2 at 2.07 Å). The shortest Ti–Ti distance is 2.65 Å.", "Formation energy: −3.094 eV per atom, from ω-Ti (space group P6/mmm; rev-vdW-DF2 puts this form 11 meV per atom lower than hcp Ti) and O₂ molecules.", "Magnetism: no moments. No lower state came from starting with parallel or opposed spins.", "Band gap (rev-vdW-DF2): none, so it is a metal. The density of states at the Fermi level, averaged over about 0.1 eV, is 0.40 per eV per atom."]}, "run_times": {"this_calculation": ["VASP, rev-vdW-DF2 single point, 8 runs (10 atoms): from 31 s (5×5×5 k-mesh, light settings) to 1.7 min (448 k-points) on 16 vCPUs, summing to 8.4 min.", "VASP, rev-vdW-DF2 single point, 2 runs (20 atoms, 64 k-points, spin-polarised, light settings): 1.9 to 2.5 min each on 32 vCPUs.", "The learned potential PET-OMat, finite-difference Hessian to precondition DFT's relaxation, 2 runs (10 atoms): 13 s each on 4 vCPUs.", "VASP, rev-vdW-DF2 relaxation, 2 runs (10 atoms): 2.9 min (6×6×6 k-mesh, 4 steps) and 4.5 min (448 k-points, 3 steps) on 16 vCPUs.", "VASP, rev-vdW-DF2 single point with band energies (10 atoms, 448 k-points, bands at 162 k-points): 2.5 min on 16 vCPUs (Intel Xeon).", "Together these used 7.3 vCPU-hours."]}}